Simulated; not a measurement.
{"formula": "Th2RuPt3Si4", "space_group": "P-4m2", "property": "orbital make-up of the electronic states", "method": {"name": "r²SCAN, with Löwdin's projections of the states", "program": "our DFT code", "known_error": "In our tests on 61 crystals, our DFT code and VASP agreed within 0.05 eV on a centre and 1 point on a share nine times in ten, but another choice of orbitals often changes a share by 10 to 60% of itself, and typically moves a centre by 0.1 eV, or by 0.3 for an early metal's d and 0.7 for a metal's p."}, "notes": ["Our DFT code projects the states on free atoms' orbitals, made orthogonal by Löwdin's method, and our own script averages over energy, so counts and shares are approximate.", "A shell's centre is the mean energy of the middle 80% of its filled states, over all its element's atoms, and its marks are the means around their 10% and 90% points. Its count includes its share of the bonds, so a formally empty shell has one too.", "Energies are from the Fermi level, and states are counted down to −12 eV, or −17 for Th 6d and Si 3p. A shell may have gaps between its marks, so its centre is a mean and needn't be a level. Weight in a distant band can pull a mark far out, and the centre too.", "Densities of states are of both spins, and are converged to about 5%, except beside narrow peaks and in dips. Those at the Fermi level are averaged over about 0.1 eV, so beside a steep edge they take in its tail.", "The rest of the states lies in shells that aren't named, such as most elements' outer s, or in no orbital, as between the atoms. Most metals' empty p shells aren't projected on, so their neighbours' counts and shares take in part of that weight.", "The d shell of Th is wide enough to take in part of the neighbours' states, so its weight in the filled states and at the Fermi level can be too high.", "The f shell of Th is empty in the free atom, so its count is mixed in from other states, and its weight in the filled states and at the Fermi level depends much on the projection.", "These states are calculated without spin–orbit coupling, which would split Pt 5d, Th 5f and Th 6d."], "structure": {"cell": {"a": 4.198, "c": 9.996}, "sites": [["Th", "2g", 0, 0.5, 0.2486], ["Ru", "1a", 0, 0, 0], ["Pt", "1b", 0.5, 0.5, 0], ["Pt", "2g", 0, 0.5, 0.6218], ["Si", "1c", 0.5, 0.5, 0.5], ["Si", "1d", 0, 0, 0.5], ["Si", "2g", 0, 0.5, 0.8691]], "relaxed_in": "r²SCAN", "starting_structure": "a calculated one from the Alexandria database"}, "values": {"filled_shells": {"Th 6d": {"electrons_per_atom": 2.9, "centre_eV": -3.05, "lower_mark_eV": -8.2, "upper_mark_eV": -0.4}, "Th 5f": {"electrons_per_atom": 0.6, "centre_eV": -2.19, "lower_mark_eV": -6.0, "upper_mark_eV": -0.2}, "Ru 4d": {"electrons_per_atom": 7.4, "centre_eV": -2.69, "lower_mark_eV": -5.4, "upper_mark_eV": -1.1}, "Pt 5d": {"electrons_per_atom": 8.8, "centre_eV": -4.8, "lower_mark_eV": -6.8, "upper_mark_eV": -2.6}, "Si 3p": {"electrons_per_atom": 2.7, "centre_eV": -4.11, "lower_mark_eV": -7.3, "upper_mark_eV": -1.0}}, "states_at_the_fermi_level_per_eV_per_atom": 0.29, "mean_states_per_eV_per_atom_in_ranges_from_the_fermi_level": {"−1.5 to 0 eV": 0.49, "−0.3 to 0 eV": 0.4, "0 to 0.3 eV": 0.31, "0 to 1.5 eV": 0.38}, "shares_at_the_fermi_level_percent": {"Th 6d": 29, "Si 3p": 25, "Th 5f": 14, "Ru 4d": 11, "Pt 5d": 10, "the rest": 12}, "states_at_the_fermi_level_per_eV_per_atom_of_its_element": {"Th 6d": 0.42, "Th 5f": 0.21, "Ru 4d": 0.31, "Pt 5d": 0.099, "Si 3p": 0.18}}, "ground_state": {"method": "r²SCAN", "program": "our DFT code", "energy_above_hull_meV_per_atom": 0, "magnetic_order": "none"}, "notes_on_the_results": {"notes": ["Within 1.5 eV of the Fermi level the density of states, per eV and atom and averaged over about 0.1 eV, is highest (0.75) at −1.40 eV. Within 1.5 eV of the Fermi level it is lowest (0.21) at +0.50 eV."]}, "run_times": {"this_property": ["Our DFT code, r²SCAN single point with density of states (10 atoms, 324 k-points, 1,792-point k-mesh for the density of states): 30 s on 16 vCPUs (Intel Xeon)."]}}